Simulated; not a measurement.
{"formula": "Zr2SbP", "space_group": "P6_3/mmc", "property": "surface energy and work function", "of": {"face": "(0 0 0 1)", "termination": "half a plane of Sb, with Zr at 1.96 Å beneath it as cut"}, "method": {"name": "r²SCAN on a slab", "program": "dft", "known_error": "In our r²SCAN tests, work functions were 0.2 eV too low on average and up to 0.7 (37 faces of 16 crystals), and five elements' mean surface energies within 21% of measurement; compounds' are untested."}, "notes": ["The surface stress is rough: in our test on one face of a metal, it went from 0.8 to 1.9 N/m with the mesh and the thickness.", "The cut leaves half of one plane on each side, and a face that ends in a whole plane can have very different values.", "The cut breaks 23.5 Zr–Sb (2.96 Å) bonds per nm², for the two new faces together.", "The slab is bare and stoichiometric. A learned potential (PET-OMat) chose its cut and starting positions, from which r²SCAN relaxed it. A reconstruction may have been missed, and no other thickness was tried.", "The values leave out spin–orbit coupling."], "structure": {"cell": {"a": 3.843, "c": 13.328}, "sites": [["Zr", "4f", "1/3", "2/3", 0.6029], ["Sb", "2c", "1/3", "2/3", 0.25], ["P", "2a", 0, 0, 0]], "relaxed_in": "r²SCAN", "starting_structure": "a calculated one from the Materials Project", "slab": {"atoms": 16, "thickness_A": 13.3, "surface_cell": {"a": 3.84, "b": 6.66, "gamma": 90.0}}}, "values": {"surface_energy_J_per_m2": 1.71, "work_function_eV": 5.2, "tensile_surface_stress_averaged_over_directions_N_per_m": 2.2, "outer_atoms_move_out_from_slab_middle_A": {"Sb": 0.05}}, "ground_state": {"method": "r²SCAN", "program": "dft", "energy_above_hull_meV_per_atom": 0, "magnetic_order": "none"}, "notes_on_the_results": {"notes": ["Another cut of this face gives 2.06 J/m², as the mean of its two sides."]}, "run_times": {"this_property": ["The learned potential PET-OMat, first guess at the structure, which DFT may not use (8 atoms): 12 s on 4 vCPUs (AMD EPYC).", "The learned potential PET-OMat, screening and relaxations of candidate slabs, 3 runs (at most 112 atoms): from 19 s (1 face) to 4.2 min (13 faces) on 16 vCPUs, summing to 5.2 min.", "r²SCAN relaxation in a fixed cell, 3 runs (cell with vacuum): from 31 s (16 atoms, 60 k-points, 5 steps) to 71 s (32 atoms, 30 k-points, 6 steps) on 16 vCPUs (AMD EPYC), summing to 2.3 min.", "r²SCAN relaxation in a fixed cell (8 atoms, 100 k-points, cell with vacuum, 4 steps): 22 s on 4 vCPUs (AMD EPYC).", "r²SCAN single point, 4 runs: from 19 s (16 atoms, 675 k-points) to 90 s (32 atoms, 60 k-points, cell with vacuum) on 16 vCPUs (AMD EPYC), summing to 2.9 min.", "r²SCAN single point, 4 runs (8 atoms): from 16 s (1,125 k-points) to 94 s (1,260 k-points) on 4 vCPUs (AMD EPYC), summing to 3.4 min.", "Together these used 3.0 vCPU-hours.", "These runs were for 4 cuts of its faces together."]}}